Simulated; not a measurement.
{"material": "amorphous Sb₁₇Se₈₃", "family": "infrared chalcogenide glasses", "design": {"base": "Se", "second": "Sb", "second_percent": 17, "third": null, "third_percent": 0, "fourth": null, "fourth_percent": 0}, "nominal_atomic_percent": {"Sb": 17.0, "Se": 83.0}, "method": "One cell of this glass. A learned potential (a NEP) made a melt of about 100 atoms at 1400 K. The DFT code then cooled it on r²SCAN+rVV10's own forces, from 1200 to 300 K at 14 K/ps under 0.3 GPa, at Γ, with large-core PAW datasets, a cutoff of 300 eV, a smearing of 0.15 eV, steps of 10 fs and a loose convergence of the electrons. It then relaxed the atoms and the volume at 0 K, with its usual datasets. One cell's values scatter about the glass's. The load was chosen to bring six trial glasses near their measured densities when a learned potential cooled them. So fast a quench leaves more disorder than a real glass has, and the composition may really crystallise or unmix. The DFT code calculated the cells in r²SCAN+rVV10 at Γ, without spin. A cell counts as relaxed if no force is over 0.15 eV/Å. A learned potential proposes how the ions follow a strain or a field, and directions in which it slides are pinned. That can leave one cell's modulus a fifth too high. The moduli are Voigt's averages, an upper bound. Neighbours are counted within 0.4 Å of the sum of their covalent radii but not across four-membered rings, and their means are over the atoms. The mean bond length averages each kind of bond's median. The formation energy is from the elements' crystals, in the same build and at the same cutoff but on their own k-meshes, with no correction. The electrons' responses are plain r²SCAN's. ε∞ and the Born charges are by perturbation theory, on a shifted 2×2×2 mesh. The spectrum is the DFT code's, of independent electrons on a 2×2×2 mesh, with the empty bands raised by HSE06's shift. Tauc's line is fitted where α is 100,000 to 400,000 per cm. The index is at 1550 nm, from that spectrum alone. The index leaves out the defects' absorption, below the Tauc gap or under 0.25 eV in r²SCAN. From that cut up to the foot of the range of Tauc's fit, or to 0.2 eV above the cut if that is higher, ε₂ is capped by a curve of Tauc's form, (1 − cut/E)², which is scaled to meet the spectrum there, so that ε₂ falls to zero with no step. That shape is a choice. The cut, and the share of ε₂ that the cap keeps, are the whole glass's. A nearly gapless cell's index can be a fifth from the others'.", "check_against_measurements": "None of these values has been checked against measurements.", "atoms_in_the_cell": {"Sb": 18, "Se": 86}, "density_g_per_cm3": 4.619, "youngs_modulus_gpa": null, "mean_coordination": 2.192, "mean_bond_length_angstrom": 2.485, "formation_energy_ev_per_atom": -0.025, "static_dielectric_constant": 12.479, "refractive_index": 2.832, "tauc_gap_ev": 1.471, "bulk_modulus_gpa": null, "shear_modulus_gpa": null, "electronic_dielectric_constant": 8.27, "hse06_gap_between_levels_at_gamma_ev": 1.65, "failures": [], "structure_relaxed_by_dft": {"cubic_cell_side_angstrom": 14.782, "positions_angstrom": {"Sb": [[8.219, 4.577, 8.763], [7.77, 4.793, 2.006], [10.859, 2.513, 10.544], [1.159, 11.832, 12.683], [13.637, 3.501, 3.838], [1.158, 4.625, 1.258], [11.984, 11.145, 1.184], [7.478, 8.172, 9.77], [10.181, 14.301, 2.326], [13.311, 1.447, 7.414], [4.366, 10.409, 14.547], [9.718, 10.787, 8.43], [6.612, 2.031, 12.5], [9.546, 14.428, 7.779], [14.057, 3.06, 13.156], [8.463, 7.899, 5.989], [8.709, 13.498, 11.539], [1.118, 11.491, 8.873]], "Se": [[7.369, 10.044, 3.834], [11.211, 7.777, 0.187], [13.997, 5.274, 11.81], [8.685, 2.215, 14.073], [13.385, 8.212, 13.91], [1.979, 8.224, 5.67], [4.02, 0.524, 2.806], [14.774, 1.356, 11.092], [12.882, 7.335, 3.547], [8.585, 1.351, 10.108], [5.37, 1.091, 7.2], [4.979, 2.316, 3.841], [11.135, 6.063, 4.417], [4.579, 5.912, 13.571], [8.769, 4.542, 14.373], [9.999, 12.195, 6.345], [12.042, 9.087, 7.011], [11.939, 0.449, 5.371], [6.546, 12.034, 2.781], [6.649, 11.505, 0.503], [2.339, 12.936, 10.637], [12.882, 13.585, 13.127], [1.912, 3.521, 13.54], [2.647, 7.108, 14.228], [0.028, 5.876, 3.86], [3.128, 0.856, 6.359], [11.667, 14.06, 9.323], [3.378, 4.7, 7.617], [4.059, 5.829, 3.309], [10.992, 8.635, 11.44], [10.347, 5.086, 2.343], [13.672, 5.199, 0.284], [7.815, 11.021, 12.251], [6.306, 5.873, 9.916], [2.887, 12.569, 14.444], [1.4, 7.697, 12.327], [3.426, 6.765, 8.712], [4.354, 2.548, 10.377], [0.213, 11.782, 3.349], [12.791, 9.894, 12.417], [2.955, 10.507, 5.677], [12.905, 8.183, 9.005], [6.379, 7.374, 13.962], [0.259, 10.018, 1.696], [6.556, 14.25, 12.752], [2.441, 3.156, 9.139], [10.61, 2.268, 4.533], [11.37, 0.553, 13.509], [3.958, 10.05, 2.336], [7.893, 12.8, 9.089], [0.146, 0.019, 13.005], [5.036, 0.489, 9.419], [13.604, 10.363, 5.656], [0.083, 3.003, 6.074], [3.468, 10.888, 7.874], [9.672, 4.774, 10.897], [5.115, 2.161, 14.728], [2.037, 8.704, 2.454], [7.903, 0.779, 2.086], [0.478, 2.284, 2.252], [11.452, 11.835, 10.084], [3.003, 1.447, 14.09], [9.635, 6.624, 7.92], [11.741, 1.165, 0.947], [3.18, 3.864, 4.216], [0.607, 13.309, 7.079], [6.85, 7.215, 1.485], [9.913, 12.523, 0.467], [13.212, 12.475, 6.669], [1.444, 7.766, 7.862], [11.075, 10.23, 3.469], [5.599, 11.133, 11.368], [4.922, 6.878, 5.213], [13.513, 13.143, 2.125], [9.122, 9.256, 2.518], [8.439, 2.134, 5.415], [12.623, 5.826, 8.538], [6.606, 9.006, 7.447], [3.239, 14.015, 4.758], [2.277, 9.735, 11.559], [11.279, 3.001, 8.002], [14.544, 4.934, 9.508], [7.521, 0.219, 4.341], [5.283, 8.824, 10.996], [9.746, 8.867, 13.468], [7.09, 5.807, 5.22]]}}, "notes_on_the_results": {"why_null": "Values of youngs_modulus_gpa, bulk_modulus_gpa and shear_modulus_gpa that aren't known to be sound are left out."}, "run_times": ["melt and quench on a learned NEP in LAMMPS, and an anneal on PET-MAD-S 1.6, of which only 4 hot melts are used here, 6 runs (97 to 104 atoms): 671 to 757 s each on 4 vCPUs (Intel Xeon).", "r²SCAN+rVV10 dynamics in the DFT code, for one of a quench's four stages, 16 runs (97 to 104 atoms): 3,116 to 11,450 s each on 16 vCPUs (Intel Xeon).", "r²SCAN+rVV10 relaxation, 4 runs (97 to 104 atoms): 178 to 486 s each on 8 vCPUs (AMD EPYC, Intel Xeon).", "r²SCAN+rVV10 elastic constants in the DFT code, with the ions' moves proposed by the learned potential PET-MAD-S 1.6, 4 runs (97 to 104 atoms): 193 to 706 s each on 16 vCPUs (Intel Xeon).", "r²SCAN optical spectrum and HSE06 levels in the DFT code, 4 runs (97 to 104 atoms): 183 to 299 s each on 16 vCPUs (Intel Xeon).", "r²SCAN response to a field in the DFT code, 4 runs (97 to 104 atoms): 494 to 2,886 s each on 16 vCPUs (AMD EPYC, Intel Xeon).", "r²SCAN+rVV10 force constants in the DFT code, along moves proposed by the learned potential PET-MAD-S 1.6, 4 runs (97 to 104 atoms): 146 to 297 s each on 16 vCPUs (AMD EPYC, Intel Xeon)."]}